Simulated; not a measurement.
{"reaction": "[Fe(H₂O)₆]³⁺ + Cl⁻ ⇌ [FeCl(H₂O)₅]²⁺ + H₂O", "what": "Binding of Cl⁻, to give Fe(III) with 1 × chloride, at a net charge of +2", "ligand": {"name": "chloride", "as_a_neutral_molecule": "HCl", "SMILES_without_its_movable_protons,_and_with_its_donors_numbered": "[Cl-:1]"}, "about": "An equilibrium in water at 25 °C and infinite dilution, of the sort that decides what wet etches, cleans and polishes dissolve and keep in solution. A complex here has one central atom, and is given in its lowest form found, with whatever number of bound waters that has. Ions and ligands are crossed to fill series, so many of these species would really precipitate, polymerise or react further, or form too slowly to be seen, and none of that is considered.", "series": ["Binding of Cl⁻, to give M(III) with 1 × chloride, at a net charge of +2", "Binding of L, with a charge of −1, to give Fe(III) with 1 × L, at a net charge of +2", "Binding of Cl⁻, to give Fe(III) with n × chloride, at a net charge of +3 − n"], "method": {"solvent": "There are two models of the water, both inside a continuum. The fuller one gives each solute 12 explicit outer waters, beyond any that are bound to its centre. The other has no outer waters. The continuum has no hydrogen bonds, and hydrates small or highly charged ions too weakly, so without outer waters a reaction that neutralises charge is often too favourable by many powers of ten.", "structures": "The learned potential OrbMol-v2, with a cheap continuum and corrections from DFT, searched the number of bound waters, the donors, the protons' places, the shape and the conformation. The lowest forms were then relaxed in B3LYP-D4 by PySCF, in C-PCM water with SMD's radii, with def2-SVP on H to F, def2-TZVP on heavier atoms (less the main groups' f functions), and diffuse functions on N, chalcogens and halogens. They were ranked by their free energy in ωB97M-V, the main method, less 8 kJ/mol for each bound water, which is our estimate of its gain from outer waters. The lowest was given outer waters, as were any close second and any likely form with one or two more bound waters, which may last only among outer ones. The lowest of those was then taken, by that method and the potential's vibrations, or by DFT's own where those were in doubt. It's used in every method. The model with no outer waters uses the form from which that cluster was begun, which needn't be its own lowest. Except under its clusters, a species is described below as it is with no outer waters.", "outer_waters": "The learned potential searched about 250 arrangements of the outer waters on that form, and B3LYP-D4 relaxed the whole of the likeliest cluster in which the solute keeps its protons and ligands. Its vibrations are from one-sided differences of DFT's forces, less the potential's estimate of their anharmonic error. A solute X has the chemical potential of X(H₂O)₁₂, less that of (H₂O)₁₂ at a twelfth of the liquid's concentration. One minimum so stands for the liquid's many arrangements. Bound waters may come off as it relaxes, which leaves more than 12 outer ones, and those further ones are subtracted at water's own chemical potential. The solute's conformation isn't searched again among the waters, so it may keep an inner hydrogen bond that they would really open. A free ligand, or an ion with only water's ligands, usually has the mean of two or three independent searches. Any CCSD(T) value with outer waters is ωB97M-V's, plus what CCSD(T) changes in the reaction without them, in which each proton is for this counted as H₃O⁺ less H₂O. There is none if a species has another form among the waters.", "free_energies": "All methods share the terms for nuclear motion: a rigid rotor with B3LYP-D4's unscaled harmonic vibrations, from differences of its forces, with Grimme's free-rotor entropy for modes under about 100 cm⁻¹. Small imaginary wavenumbers, which waters' nearly free turns often give, count as real. The terms include the spin's multiplicity and the symmetry number, which for a complex and its clusters is that of its donors on the nearest ideal polyhedron, halved if it's chiral and its ligand isn't. A linear complex has the whole molecule's, if that is larger. Other forms, conformers and orbital degeneracy aren't counted. Solutes are at 1 mol/L, and water is the pure liquid.", "stand_ins": "So it searched again, with a closed-shell element standing in for the centre, for the forms of [FeCl(H₂O)₅]²⁺. DFT relaxed both results with the real element, and the second was taken if it was clearly lower or a new form.", "energies": "Final energies are single points by PySCF, in the def2-TZVPD basis with density fitting, in SMD's continuum of water at 25 °C, with SMD18's radii for Br and I and at least 2 Å for each metal. Elements past Kr have def2's scalar-relativistic core potentials, and there is no other relativity, no spin–orbit coupling and no counterpoise correction. The second continuum is C-PCM, with 1.2 times the van der Waals radii (1.32 Å for H, and at least 2.4 Å for metals) and no surface tensions. The values in a vacuum are on the same structures. There most ions with two or more negative charges don't bind their last electrons, which only the basis holds in. Open shells are unrestricted. Several fillings of the centre's open shell were tried where its levels lie close.", "water": "With outer waters, a water molecule's chemical potential is the step from (H₂O)₁₂ to (H₂O)₁₃, by the means of about 16 searches of each. Without them, it's that of one molecule in the continuum, at 55.34 mol/L.", "properties": "Charges, spins and Wiberg's bond orders are of ωB97M-V's orbitals in SMD, in intrinsic atomic orbitals that are built on the free atoms' Hartree–Fock orbitals. The frontier levels are that calculation's too, where the lowest empty one is often a diffuse state, and the dipole is about the centre of mass.", "tests": "Of 464 species that were searched again with twice the starts, 13 came out over 14 kJ/mol lower with outer waters, which is 2.5 powers of ten in a constant, and 13 as much higher. The largest fall was 25 kJ/mol. Of 925 searches of outer waters on ions that had several, 1 ended over 25 kJ/mol above their middle one, or the lower of two. Such a stray is left out, but wouldn't be noticed in a complex with a ligand, which nearly always has only one. In 189 reactions with no outer waters, ωB97M-V/def2-QZVPPD was 2.9 kJ/mol from the main method on average (4.2% of their free energies' mean size). In 189 reactions with no outer waters, ωB97M-V by Psi4 was 0.9 kJ/mol from the main method on average (1.3% of their free energies' mean size).", "runs": "The runs below include those on rival forms, whose warnings needn't apply to the forms that are used."}, "results": [{"model": "with 12 outer waters", "equation": "[Fe(H₂O)₆]³⁺ + Cl⁻ ⇌ [FeCl(H₂O)₅]²⁺ + H₂O", "known_error": "Against 553 binding constants that were measured, or follow from measured constants, ωB97M-V's values with 12 outer waters were 2.5 powers of ten off on average (50% of their mean size), with a mean error of +1.8. The other methods' average misses were: PBE0-D3(BJ) 3.3, r²SCAN-D4 2.9, CCSD(T) 2.5 (on 131). Between like-charged cases that differ only in the ion or the ligand, the 2741 changes were off by 67% of their measured mean size, and 92% of the 1754 of a power of ten or more had the right sign. Within one oxidation state, the 2708 changes were off by 67% of their measured mean size, and 92% of the 1736 of a power of ten or more had the right sign. The check of ωB97M-V, whose marks were 2 powers of ten, 50% and 85%, was missed. For the 270 with a ligand that we class, like this one, as binding by one donor, the mean error was +0.3, with a standard deviation of 1.9. For the 51 with this case's charges, the mean error was +0.3, with a standard deviation of 2.1. For the 19 with this ion, the mean error was +2.4, with a standard deviation of 4.2. For the 39 with this ligand, the mean error was −1.0, with a standard deviation of 2.0.", "scatter": "Independent searches of one solute's outer waters scatter by about 6 kJ/mol, which here is a standard deviation of about 1.3 in the value.", "log₁₀ K of binding": {"ωB97M-V": 0.5, "PBE0-D3(BJ)": 1.1, "r²SCAN-D4": 0.8}, "agreement": "The 3 methods agree in sign, and span 0.6. They share the structures and the model of the water, whose errors aren't in that spread."}, {"model": "with no outer waters", "equation": "[Fe(H₂O)₆]³⁺ + Cl⁻ ⇌ [FeCl(H₂O)₅]²⁺ + H₂O", "known_error": "Against 553 binding constants that were measured, or follow from measured constants, ωB97M-V's values with no outer waters were 9.3 powers of ten off on average (185% of their mean size), with a mean error of +9.3. The other methods' average misses were: PBE0-D3(BJ) 10.0, r²SCAN-D4 10.1, LC-ωPBE-D3(BJ) 10.4, CCSD(T) 9.1 (on 188). Between like-charged cases that differ only in the ion or the ligand, the 2741 changes were off by 121% of their measured mean size, and 93% of the 1754 of a power of ten or more had the right sign. Within one oxidation state, the 2708 changes were off by 120% of their measured mean size, and 93% of the 1736 of a power of ten or more had the right sign. The check of ωB97M-V, whose marks were 2 powers of ten, 50% and 85%, was missed. For the 270 with a ligand that we class, like this one, as binding by one donor, the mean error was +6.9, with a standard deviation of 5.1. For the 51 with this case's charges, the mean error was +10.5, with a standard deviation of 5.4. For the 19 with this ion, the mean error was +18.2, with a standard deviation of 9.7. For the 39 with this ligand, the mean error was +8.3, with a standard deviation of 4.2.", "log₁₀ K of binding": {"ωB97M-V": 14.5, "PBE0-D3(BJ)": 15.8, "r²SCAN-D4": 16.9, "LC-ωPBE-D3(BJ)": 15.4}, "agreement": "The 4 methods agree in sign, and span 2.4, or 17% of ωB97M-V's value. They share the structures and the model of the water, whose errors aren't in that spread.", "in_another_continuum": {"ωB97M-V in C-PCM": 16.6}}], "free_energy's_parts_kJ_per_mol": {"ωB97M-V energy in a vacuum": -1300.0, "ωB97M-V SMD solvation": 1226.5, "B3LYP-D4 nuclear motion, with spin and symmetry": -9.1, "total with no outer waters": -82.6, "ωB97M-V change to the model with outer waters": 79.8, "total with 12 outer waters": -2.8}, "species": [{"species": "[Fe(H₂O)₆]³⁺", "spin": "sextet", "spins_tried": ["sextet"], "ωB97M-V_⟨S²⟩": 8.754, "coordination_number": 6, "shape": "octahedral", "bonds_to_the_centre": [{"donor": "H₂O", "B3LYP-D4_lengths_Å": [2.031, 2.032, 2.033, 2.034, 2.035, 2.036], "ωB97M-V_bond_orders": [0.27, 0.26, 0.27, 0.27, 0.27, 0.27]}], "ωB97M-V_charges_e": {"Fe": 2.03, "H₂O, on average": 0.16}, "ωB97M-V_spin_on_the_centre": 4.42, "most_positive_proton": {"on": "O", "ωB97M-V_charge_e": 0.46, "B3LYP-D4_bond_length_Å": 0.974}, "ωB97M-V_levels_eV": {"highest filled": -12.939, "lowest empty": -2.692}, "ωB97M-V_dipole_D": 3.85, "ωB97M-V_SMD_solvation_energy_kJ_per_mol": -1959.8, "B3LYP-D4_zero_point_energy_kJ_per_mol": 389.2, "symmetry_number": 24, "searched": {"relaxations by the learned potential": 264, "constitutions ranked by DFT": 7, "forms that DFT began to relax": 4}, "its_clusters_with_outer_waters": [{"hydrogen_bonds_given_to_the_outer_waters": 12, "hydrogen_bonds_taken_from_them": 2, "ωB97M-V_charge_on_them_e": 1.03, "B3LYP-D4_bonds_to_the_centre_Å": {"H₂O": [2.023, 2.024, 2.038, 2.044, 2.055, 2.057]}, "ωB97M-V_chemical_potential_less_that_with_no_outer_waters_kJ_per_mol": -102.1}, {"hydrogen_bonds_given_to_the_outer_waters": 12, "hydrogen_bonds_taken_from_them": 1, "ωB97M-V_charge_on_them_e": 1.04, "B3LYP-D4_bonds_to_the_centre_Å": {"H₂O": [2.01, 2.022, 2.025, 2.03, 2.066, 2.083]}, "ωB97M-V_chemical_potential_less_that_with_no_outer_waters_kJ_per_mol": -101.3}, {"hydrogen_bonds_given_to_the_outer_waters": 12, "hydrogen_bonds_taken_from_them": 1, "ωB97M-V_charge_on_them_e": 1.06, "B3LYP-D4_bonds_to_the_centre_Å": {"H₂O": [2.021, 2.022, 2.025, 2.046, 2.066, 2.074]}, "ωB97M-V_chemical_potential_less_that_with_no_outer_waters_kJ_per_mol": -102.6}]}, {"species": "Cl⁻", "spin": "singlet", "ωB97M-V_most_negative_donor's_charge_e": -1.0, "ωB97M-V_levels_eV": {"highest filled": -8.9, "lowest empty": 2.17}, "ωB97M-V_dipole_D": 0.0, "ωB97M-V_SMD_solvation_energy_kJ_per_mol": -269.7, "B3LYP-D4_zero_point_energy_kJ_per_mol": 0.0, "symmetry_number": 1, "its_clusters_with_outer_waters": [{"hydrogen_bonds_given_to_the_outer_waters": 0, "hydrogen_bonds_taken_from_them": 4, "ωB97M-V_charge_on_them_e": -0.25, "ωB97M-V_chemical_potential_less_that_with_no_outer_waters_kJ_per_mol": -32.2}, {"hydrogen_bonds_given_to_the_outer_waters": 0, "hydrogen_bonds_taken_from_them": 4, "ωB97M-V_charge_on_them_e": -0.27, "ωB97M-V_chemical_potential_less_that_with_no_outer_waters_kJ_per_mol": -30.5}, {"hydrogen_bonds_given_to_the_outer_waters": 0, "hydrogen_bonds_taken_from_them": 4, "ωB97M-V_charge_on_them_e": -0.26, "ωB97M-V_chemical_potential_less_that_with_no_outer_waters_kJ_per_mol": -31.9}]}, {"species": "[FeCl(H₂O)₅]²⁺", "spin": "sextet", "spins_tried": ["sextet"], "ωB97M-V_⟨S²⟩": 8.756, "coordination_number": 6, "shape": "octahedral", "opposite_each_other": ["Cl and H₂O", "H₂O and H₂O", "H₂O and H₂O"], "bonds_to_the_centre": [{"donor": "Cl", "B3LYP-D4_lengths_Å": [2.225], "ωB97M-V_bond_orders": [0.66]}, {"donor": "H₂O", "B3LYP-D4_lengths_Å": [2.075, 2.075, 2.08, 2.081, 2.118], "ωB97M-V_bond_orders": [0.23, 0.24, 0.23, 0.24, 0.19]}], "ωB97M-V_charges_e": {"Fe": 1.89, "Cl": -0.58, "H₂O, on average": 0.14}, "ωB97M-V_spin_on_the_centre": 4.32, "most_positive_proton": {"on": "O", "ωB97M-V_charge_e": 0.453, "B3LYP-D4_bond_length_Å": 0.973}, "ωB97M-V_levels_eV": {"highest filled": -11.366, "lowest empty": -2.36}, "ωB97M-V_dipole_D": 13.9, "ωB97M-V_SMD_solvation_energy_kJ_per_mol": -972.2, "B3LYP-D4_zero_point_energy_kJ_per_mol": 327.8, "symmetry_number": 4, "searched": {"relaxations by the learned potential": 396, "constitutions ranked by DFT": 11, "forms that DFT began to relax": 13}, "B3LYP-D4_harmonic_wavenumbers_cm⁻¹": "27 78 94 106 109 120 140 148 154 160 170 179 191 218 277 288 342 349 360 371 397 401 419 432 458 641 654 662 682 683 1572 1574 1588 1589 1594 3716 3717 3718 3721 3726 3792 3794 3795 3797 3800", "B3LYP-D4_atoms_Å": "Fe 0.000 0.000 0.000; Cl 0.525 -1.935 0.965; O -0.389 1.832 -0.990; O 0.699 1.192 1.547; O -0.980 -0.904 -1.590; O -1.875 0.250 0.866; O 1.791 0.152 -1.049; H -0.049 1.952 -1.894; H -1.314 2.132 -1.004; H 1.429 0.877 2.108; H 0.903 2.116 1.317; H -1.124 -0.362 -2.387; H -0.707 -1.787 -1.896; H -2.008 1.051 1.405; H -2.643 0.182 0.272; H 2.185 1.039 -1.130; H 2.520 -0.450 -0.818", "its_clusters_with_outer_waters": [{"hydrogen_bonds_given_to_the_outer_waters": 10, "hydrogen_bonds_taken_from_them": 1, "ωB97M-V_charge_on_them_e": 0.83, "B3LYP-D4_bonds_to_the_centre_Å": {"Cl": [2.292], "H₂O": [2.035, 2.04, 2.059, 2.067, 2.153]}, "ωB97M-V_chemical_potential_less_that_with_no_outer_waters_kJ_per_mol": -62.8}], "the_first_cluster's_B3LYP-D4_atoms_Å": "Fe 0.000 0.000 0.000; Cl 0.523 -1.976 1.037; O -0.325 1.887 -0.986; O 0.703 1.150 1.558; O -0.911 -0.840 -1.615; O -1.855 0.151 0.835; O 1.830 -0.019 -0.960; H -0.454 2.613 -0.321; H -1.075 1.947 -1.640; H 1.685 1.123 1.776; H 0.410 2.094 1.542; H -0.780 -0.502 -2.545; H -0.972 -1.835 -1.654; H -1.941 0.549 1.751; H -2.581 0.544 0.267; H 2.098 0.813 -1.423; H 2.631 -0.379 -0.485; O -0.409 3.577 1.088; H -1.287 3.735 1.514; H 0.046 4.432 1.059; O 6.345 -0.558 -0.952; H 6.784 0.270 -0.699; H 6.250 -0.499 -1.916; O -2.270 1.947 -2.831; H -2.407 2.773 -3.319; H -1.824 1.320 -3.453; O 3.980 -0.909 0.336; H 4.844 -0.794 -0.140; H 3.951 -1.833 0.629; O 1.603 1.209 -4.788; H 2.294 0.547 -4.942; H 1.852 1.648 -3.940; O -3.773 1.209 -0.657; H -4.458 0.562 -0.882; H -3.342 1.444 -1.512; O 3.252 0.976 2.182; H 3.752 1.787 2.001; H 3.612 0.303 1.553; O -2.870 3.747 2.269; H -3.077 4.477 2.875; H -3.613 3.714 1.644; O -0.753 0.106 -4.100; H 0.124 0.471 -4.405; H -1.060 -0.494 -4.797; O 2.043 2.306 -2.309; H 1.161 2.430 -1.889; H 2.581 3.072 -2.060; O -2.199 1.235 3.234; H -2.456 2.155 2.995; H -1.349 1.324 3.693; O -1.107 -3.498 -1.639; H -0.572 -3.818 -0.893; H -0.708 -3.909 -2.422"}], "run_times": ["a search by a learned potential (OrbMol-v2, with a cheap continuum), with single points by B3LYP-D4 in C-PCM water in PySCF, 3 runs (3 to 22 atoms): 18 to 205 s each on 8 vCPUs (AMD EPYC, Intel Xeon).", "relaxation of the likeliest forms by B3LYP-D4 in C-PCM water, in PySCF, 3 runs (17 to 22 atoms): 554 to 709 s each on 8 vCPUs (AMD EPYC, Intel Xeon).", "a search by a learned potential (OrbMol-v2, with a cheap continuum), with single points and forces by B3LYP-D4 in C-PCM water in PySCF, 2 runs (20 to 22 atoms): 166 to 197 s each on 8 vCPUs (AMD EPYC).", "relaxation of the likeliest forms by B3LYP-D4 in C-PCM water, in PySCF (3 atoms): 17 s on 4 vCPUs (AMD EPYC).", "vibrations by B3LYP-D4 in C-PCM water, in PySCF (3 atoms): 5 s on 4 vCPUs (AMD EPYC).", "def2-TZVPD single points in PySCF, in four functionals in SMD water, and in ωB97M-V also in C-PCM and a vacuum, 8 runs (1 to 22 atoms): 9 to 854 s each on 4 vCPUs (AMD EPYC).", "vibrations by B3LYP-D4 in C-PCM water, in PySCF, 2 runs (17 to 19 atoms): 293 to 302 s each on 16 vCPUs (AMD EPYC, Intel Xeon).", "a search of outer waters by a learned potential (OrbMol-v2, with a cheap continuum), 7 runs (37 to 55 atoms): 419 to 1,110 s each on 32 vCPUs (AMD EPYC, Intel Xeon).", "relaxation with outer waters by B3LYP-D4 in C-PCM water, in PySCF, 7 runs (37 to 55 atoms): 310 to 1,444 s each on 16 vCPUs (AMD EPYC, Intel Xeon).", "vibrations with outer waters by B3LYP-D4 in C-PCM water, in PySCF, 15 runs (37 to 55 atoms): 642 to 3,134 s each on 32 vCPUs (AMD EPYC, Intel Xeon).", "def2-TZVPD single points in PySCF, in three functionals in SMD water, 4 runs (53 to 55 atoms): 1,292 to 1,897 s each on 16 vCPUs (AMD EPYC, Intel Xeon).", "single point by B3LYP-D4 in C-PCM water, in PySCF (1 atoms): 11 s on 4 vCPUs (AMD EPYC).", "def2-TZVPD single points in PySCF, in three functionals in SMD water, 3 runs (37 atoms): 535 to 639 s each on 8 vCPUs (AMD EPYC, Intel Xeon).", "a search by a learned potential (OrbMol-v2, with a cheap continuum and a closed-shell stand-in for the centre), with single points and forces by B3LYP-D4 in C-PCM water in PySCF (17 atoms): 183 s on 8 vCPUs (AMD EPYC)."]}